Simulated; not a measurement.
{"material": "amorphous Si₄₄C₂₆H₂₄O₆ at 2.116 g/cm³", "family": "covalent amorphous films", "design": {"base": "Si", "second": "C", "second_percent": 26, "third": "O", "third_percent": 6, "fourth": "H", "fourth_percent": 24, "packing": 90}, "nominal_atomic_percent": {"C": 26.0, "H": 24.0, "O": 6.0, "Si": 44.0}, "method": "One cell of this glass, which learned potentials quenched from the melt and DFT then relaxed. One cell's values scatter about the glass's. Springs hindered gas molecules from forming while it was hot, and O from bonding to C or H. The density is an input. So fast a quench leaves far more dangling bonds than a real film has, and the composition may really crystallise or unmix. VASP then calculated the cells in r²SCAN+rVV10 at one k-point, without spin. A cell counts as relaxed if no force is over 0.15 eV/Å. A learned potential proposes how the ions follow a strain or a field, and directions in which it slides are pinned. That can leave one cell's modulus a fifth too high. The moduli are Voigt's averages, an upper bound. Neighbours are counted within 0.4 Å of the sum of their covalent radii but not across four-membered rings, and their means are over the atoms other than hydrogen. The mean bond length averages each kind of bond's median, and leaves out bonds to hydrogen. The formation energy is from the elements' crystals and molecules, whose runs had their own cutoff and k-meshes, with no correction. The electrons' responses are plain r²SCAN's. The spectrum is of independent electrons on a finer mesh, with the empty bands raised by HSE06's shift. The index is at 633 nm, from ε∞ in a finite field, with that spectrum's dispersion. A defect's absorption can pull a cell's index below √ε∞.", "check_against_measurements": {"summary": "Against measurements on deposited films, at their measured densities, this method's mean error, and its root-mean-square error in a change, were: Young's modulus 15% high and 31% (9 cases, and 4 with no value); index 31% high and 76% (10 cases, and 7 with no value); dielectric constant κ 4% low and 23% (13 cases, and 1 with no value). Over amorphous materials of all sorts, they were 1% high and 2% for 50 bond lengths, and 1% high and 13% for 53 coordination numbers. The index did no better than predicting no change. No formation energy or thermal conductivity was compared.", "properties": {"Young's modulus": {"bar": "missed, with an error in a change of 31%, against a bar of 22% and 143% for predicting no change", "least_change_taken_as_resolved": "37%"}, "dielectric constant κ": {"bar": "missed, with an error in a change of 23%, against a bar of 15% and 40% for predicting no change", "least_change_taken_as_resolved": "27%"}, "mean bond length": {"bar": "missed, with an error in a change of 2.7% among films, against a bar of 2% and 22% for predicting no change", "least_change_taken_as_resolved": "4%"}, "mean coordination number": {"bar": "missed, with an error in a change of 13% (15% among films), against a bar of 10% and 69% for predicting no change", "least_change_taken_as_resolved": "17%"}}, "failed": {"refractive index": "an error in a change of 76%, against a bar of 3.5% and 18% for predicting no change"}}, "atoms_in_the_cell": {"C": 31, "H": 28, "O": 7, "Si": 52}, "density_g_per_cm3": 2.116, "youngs_modulus_gpa": 113.49, "mean_coordination": 3.811, "mean_bond_length_angstrom": 1.952, "formation_energy_ev_per_atom": -0.105, "pressure_gpa": -2.72, "static_dielectric_constant": 8.05, "refractive_index": 2.452, "bulk_modulus_gpa": 64.863, "shear_modulus_gpa": 46.959, "electronic_dielectric_constant": 5.607, "hse06_gap_between_levels_at_gamma_ev": 1.164, "failures": [], "structure_from_the_learned_potential": {"cubic_cell_side_angstrom": 11.569, "positions_angstrom": {"C": [[6.967, 2.45, 4.406], [0.877, 6.414, 11.3], [6.317, 5.567, 5.253], [10.701, 1.328, 9.948], [4.167, 5.23, 7.503], [10.415, 1.864, 4.573], [3.931, 7.96, 5.938], [6.336, 10.976, 3.143], [2.065, 7.897, 8.558], [9.724, 6.757, 1.691], [4.104, 3.908, 4.485], [3.598, 10.554, 4.247], [1.768, 9.427, 0.088], [10.732, 4.273, 11.407], [8.184, 2.986, 10.345], [3.51, 0.19, 1.668], [1.238, 9.729, 5.956], [1.654, 11.095, 8.74], [9.652, 3.946, 2.914], [5.232, 8.089, 8.399], [0.644, 10.828, 2.852], [7.354, 3.945, 7.715], [1.765, 3.436, 6.303], [1.6, 4.743, 9.195], [3.891, 10.199, 10.168], [1.831, 1.525, 3.946], [6.577, 8.73, 5.607], [11.397, 1.816, 1.387], [9.209, 4.334, 5.492], [10.447, 3.462, 8.233], [4.736, 10.926, 7.262]], "H": [[11.137, 8.835, 7.928], [0.463, 7.155, 6.451], [3.399, 7.336, 11.322], [2.403, 7.372, 1.883], [4.058, 5.446, 10.212], [8.599, 10.05, 4.342], [7.566, 11.27, 7.255], [5.172, 7.436, 3.479], [9.328, 5.877, 7.681], [11.254, 6.62, 8.808], [8.628, 8.367, 11.256], [9.319, 0.08, 0.397], [9.805, 6.714, 10.558], [9.713, 11.087, 5.853], [5.678, 5.34, 1.013], [7.41, 6.774, 9.69], [8.707, 0.286, 2.417], [3.929, 4.93, 4.086], [10.586, 6.13, 4.256], [0.73, 6.562, 2.695], [3.926, 3.204, 9.401], [3.84, 1.23, 8.999], [9.315, 8.798, 6.37], [7.153, 11.33, 0.566], [7.914, 7.752, 7.727], [4.547, 2.588, 0.525], [1.674, 5.808, 4.839], [5.969, 8.559, 11.023]], "O": [[4.411, 9.422, 1.492], [1.419, 2.14, 8.519], [6.318, 1.374, 8.679], [6.579, 10.342, 9.339], [8.242, 9.4, 1.875], [10.719, 9.095, 0.951], [10.966, 8.442, 3.836]], "Si": [[4.655, 10.595, 2.667], [8.189, 5.822, 4.913], [2.2, 1.554, 5.792], [7.931, 3.024, 0.501], [3.691, 7.207, 7.657], [6.675, 6.942, 8.414], [10.944, 6.974, 3.095], [6.289, 0.798, 4.525], [9.108, 4.432, 7.33], [1.037, 6.516, 9.395], [9.234, 8.442, 1.026], [2.771, 3.067, 3.375], [10.693, 0.543, 0.105], [7.169, 10.25, 4.661], [8.612, 5.49, 2.57], [6.584, 4.482, 1.847], [2.152, 9.507, 9.732], [6.132, 5.12, 7.119], [10.591, 6.11, 0.083], [0.957, 1.093, 9.694], [6.382, 11.421, 8.112], [4.274, 0.254, 5.598], [0.312, 10.245, 0.969], [10.692, 3.879, 4.469], [1.301, 4.376, 4.679], [3.478, 4.079, 6.24], [7.543, 2.491, 8.727], [1.011, 4.475, 11.044], [7.663, 10.943, 1.902], [2.374, 11.525, 3.164], [1.419, 2.249, 0.276], [1.05, 11.343, 6.889], [2.754, 9.053, 4.957], [10.01, 3.193, 10.076], [5.43, 9.257, 9.843], [10.155, 3.219, 1.312], [0.794, 3.555, 7.983], [5.955, 3.958, 4.15], [2.109, 7.59, 0.454], [0.783, 8.403, 7.195], [10.513, 0.722, 6.173], [0.064, 1.154, 3.2], [3.423, 10.306, 0.433], [8.17, 7.894, 6.113], [5.165, 9.132, 6.814], [9.759, 1.612, 8.203], [3.478, 4.584, 9.151], [0.662, 9.44, 4.127], [5.461, 7.28, 4.924], [3.558, 11.384, 8.738], [3.426, 2.022, 1.327], [8.708, 2.818, 4.313]]}}, "structure_relaxed_by_dft": {"cubic_cell_side_angstrom": 11.569, "positions_angstrom": {"C": [[6.974, 2.458, 4.366], [0.881, 6.405, 11.304], [6.313, 5.574, 5.231], [10.719, 1.333, 9.939], [4.176, 5.254, 7.507], [10.421, 1.874, 4.584], [3.926, 7.949, 5.927], [6.336, 10.965, 3.153], [2.065, 7.907, 8.547], [9.728, 6.728, 1.695], [4.109, 3.899, 4.483], [3.599, 10.566, 4.257], [1.741, 9.427, 0.096], [10.736, 4.273, 11.385], [8.159, 2.967, 10.349], [3.519, 0.181, 1.67], [1.226, 9.726, 5.952], [1.662, 11.108, 8.754], [9.678, 3.961, 2.941], [5.223, 8.088, 8.405], [0.626, 10.824, 2.839], [7.323, 3.928, 7.708], [1.783, 3.416, 6.292], [1.607, 4.752, 9.174], [3.889, 10.188, 10.179], [1.827, 1.516, 3.926], [6.582, 8.735, 5.625], [11.382, 1.822, 1.378], [9.21, 4.356, 5.506], [10.443, 3.45, 8.216], [4.736, 10.919, 7.259]], "H": [[11.128, 8.843, 7.947], [0.413, 7.13, 6.465], [3.399, 7.352, 11.299], [2.422, 7.38, 1.894], [4.074, 5.433, 10.237], [8.601, 10.066, 4.363], [7.584, 11.186, 7.253], [5.188, 7.458, 3.455], [9.272, 5.885, 7.706], [11.245, 6.625, 8.824], [8.554, 8.333, 11.29], [9.289, 0.101, 0.326], [9.814, 6.77, 10.559], [9.728, 11.067, 5.826], [5.744, 5.434, 1.017], [7.394, 6.75, 9.634], [8.753, 0.201, 2.382], [3.941, 4.929, 4.084], [10.627, 6.12, 4.265], [0.74, 6.601, 2.683], [3.932, 3.191, 9.398], [3.865, 1.234, 9.008], [9.329, 8.771, 6.407], [7.211, 11.21, 0.554], [7.906, 8.009, 7.845], [4.524, 2.607, 0.529], [1.755, 5.787, 4.835], [5.969, 8.538, 11.039]], "O": [[4.37, 9.406, 1.504], [1.442, 2.152, 8.516], [6.339, 1.34, 8.651], [6.575, 10.322, 9.348], [8.214, 9.305, 1.955], [10.674, 9.077, 0.924], [10.945, 8.456, 3.824]], "Si": [[4.656, 10.587, 2.675], [8.191, 5.842, 4.923], [2.199, 1.526, 5.77], [7.948, 3.128, 0.498], [3.694, 7.213, 7.659], [6.728, 7.021, 8.337], [10.944, 6.977, 3.101], [6.304, 0.806, 4.529], [9.077, 4.425, 7.342], [1.048, 6.517, 9.391], [9.199, 8.399, 1.044], [2.779, 3.046, 3.364], [10.683, 0.532, 0.099], [7.172, 10.272, 4.688], [8.618, 5.483, 2.588], [6.569, 4.512, 1.86], [2.15, 9.506, 9.743], [6.162, 5.132, 7.092], [10.587, 6.11, 0.069], [0.964, 1.099, 9.676], [6.398, 11.383, 8.103], [4.286, 0.267, 5.595], [0.277, 10.222, 0.985], [10.694, 3.898, 4.501], [1.314, 4.367, 4.638], [3.44, 4.176, 6.215], [7.532, 2.483, 8.719], [1.015, 4.469, 11.02], [7.662, 10.864, 1.925], [2.369, 11.508, 3.155], [1.401, 2.245, 0.27], [1.045, 11.358, 6.889], [2.754, 9.062, 4.959], [10.014, 3.17, 10.069], [5.425, 9.24, 9.86], [10.144, 3.246, 1.32], [0.792, 3.559, 7.972], [5.957, 3.975, 4.145], [2.117, 7.593, 0.463], [0.758, 8.397, 7.184], [10.511, 0.715, 6.162], [0.06, 1.154, 3.193], [3.405, 10.3, 0.432], [8.152, 7.895, 6.178], [5.151, 9.127, 6.821], [9.751, 1.601, 8.191], [3.488, 4.583, 9.162], [0.659, 9.434, 4.122], [5.466, 7.3, 4.91], [3.573, 11.381, 8.753], [3.418, 2.004, 1.322], [8.715, 2.819, 4.315]]}}, "run_times": ["melt and quenches on learned NEPs in LAMMPS, and an anneal on PET-MAD-S 1.6, 6 runs (116 to 118 atoms): 2,998 to 3,150 s each on 4 vCPUs (Intel Xeon).", "r²SCAN+rVV10 relaxation in VASP, 6 runs (116 to 118 atoms): 594 to 1,678 s each on 16 vCPUs (AMD EPYC, Intel Xeon).", "r²SCAN response to a field in VASP, 4 runs (116 to 118 atoms): 863 to 2,378 s each on 16 vCPUs (AMD EPYC, Intel Xeon).", "r²SCAN+rVV10 force constants in VASP, 4 runs (116 to 118 atoms): 647 to 1,119 s each on 16 vCPUs (AMD EPYC).", "r²SCAN+rVV10 elastic constants in VASP, 6 runs (116 to 118 atoms): 1,112 to 2,458 s each on 16 vCPUs (AMD EPYC, Intel Xeon).", "HSE06 levels in VASP, 4 runs (116 to 118 atoms): 111 to 141 s each on 16 vCPUs (AMD EPYC).", "r²SCAN optical spectrum in VASP, 4 runs (116 to 118 atoms): 483 to 698 s each on 16 vCPUs (AMD EPYC, Intel Xeon).", "r²SCAN response to a field in VASP (again, by damped steps, as the Born charges had missed their sum rule), 2 runs (116 atoms): 5,163 to 6,001 s each on 16 vCPUs (AMD EPYC)."]}